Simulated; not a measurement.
{"property": "adsorption energy", "adsorbate": "TaCl5", "adsorbate_name": "tantalum pentachloride", "adsorbate_formula": "Cl5Ta", "surface": "bare Ta(110)", "series": ["Adsorption of the compounds MCl5 on bare Ta(110), changing the central atom M", "Adsorption of TaCl5 on the close-packed faces of bare metals, changing the metal"], "definition": "The energy of the slab with one adsorbate, less those of the relaxed clean slab and the free adsorbate, so that a negative one means binding. It has no zero-point, thermal or spin–orbit term.", "method": "Plane-wave PAW DFT, with a dipole correction and Gaussian smearing of 0.2 eV, extrapolated to none. r²SCAN+rVV10 relaxed the slabs at a cutoff of 570 eV with a shifted 3×3 mesh. rev-vdW-DF2 and vdW-DF2 each relaxed the lowest structure and its references again, with no search of its own (so a looser form may be lower in it) and with the slab scaled to its own lattice, at 510 eV (570 for vdW-DF2). The free adsorbate is in a box, at Γ with 0.01 eV of smearing. The DFT code's cutoffs are the middle of a smooth edge, and its single points have its search for lower electronic states. The slab's runs have no spin.", "slab": "The slab was cut from the bulk crystal, with 4 atomic layers. The lowest 2 are held at the bulk's places. Its cell has 64 Ta, and one adsorbate on one side, which is 0.81 per nm².", "search": "The learned potential PET-MAD with D3 and another learned potential proposed poses from 208 starts and 48 further moves. DFT took a few steps in 13 trials, and went on to relax 4. The search was for the whole molecule, and didn't look for its reactions, whose products may lie much lower. Starts were put in contact, so a barrier may lie between the gas and a structure here.", "known_errors": "Against 16 measured energies of NH₃ and small organic molecules on Cu, Ag, Au and Pt, r²SCAN+rVV10 failed our check. It missed them by 0.22 eV on average (31% of their mean), always binding too strongly, and changes between like cases by 0.22 eV (42%). The other methods' errors in the energies were 11% in rev-vdW-DF2, 34% in vdW-DF2 and 55% in RPBE (4 cases). None of those adsorbates had Cl or Ta. Against the RPA on its own structures, on Cu, Ru, Mo and TiN, r²SCAN+rVV10 bound molecules more strongly by 0.42 eV on average (44%, in 38 cases), and atoms and radicals by 0.45 eV (12%, in 17). rev-vdW-DF2 did so by 21% and 13%. In 70 random cases, two searches that were at least as thorough as this one differed by over 0.05 eV in five (by up to 1.2 eV, or about 50%), and in a sixth only one of them found a minimum with the molecule whole. So a lower structure is missed in a few per cent or more. In 25 cases, 1.3 to 2 times the area moved the energy by 0.02 eV on average (1%), and 0.19 at most. On ten metallic faces two more held layers moved CO's and O's energies by 0.06 eV on average (2%), and by 0.13 at most.", "adsorption_energy_eV": {"r²SCAN+rVV10": -5.72, "rev-vdW-DF2": -4.78, "vdW-DF2": -2.87}, "agreement": "The 3 functionals agree on the sign. They span 2.85 eV, or 50% of r²SCAN+rVV10's value.", "lower_product_from_another_start": {"about": "So in r²SCAN+rVV10 the whole adsorbate is at best metastable. The barrier to this wasn't calculated and may be high, and other products may lie lower.", "binding": "It is split into Cl3Ta (bonded to the surface's Ta) and 2 × Cl (bonded to the surface's Ta). Within the adsorbate 2 Ta–Cl bonds opened.", "energy_from_the_same_zero_eV": {"r²SCAN+rVV10": -6.63, "rev-vdW-DF2": -5.63, "vdW-DF2": -3.98}}, "log10_of_the_desorption_rate_per_s": {"about": "Only an estimate, which takes the binding energy for the barrier. Its prefactor of 1e16 per second is assumed, and could be off by two or three powers of ten. Each 0.1 eV of error in the energy is about another, and r²SCAN+rVV10 mostly binds too strongly, so the true rate is probably higher, and may lie outside the range. A reaction may come first.", "150 °C": {"r²SCAN+rVV10": -52, "range_over_the_functionals": [-52, -18]}, "300 °C": {"r²SCAN+rVV10": -34, "range_over_the_functionals": [-34, -9]}}, "in_r²SCAN+rVV10": {"geometry": {"about": "A bond here is a distance within 0.4 Å of the sum of two covalent radii, or 0.3 Å with H.", "binding": "Its Ta is bonded to 4 Ta of the surface; 4 of its Cl are each bonded to 3 Ta of the surface.", "bonds_to_the_surface": {"adsorbate Ta (which had bonds to 5 Cl) to surface Ta": {"ang": [2.68, 2.68, 3.08, 3.08], "bond_index_ICOBI": [0.75, 0.75, 0.31, 0.31]}, "adsorbate Cl (which had bonds to 1 Ta) to surface Ta": {"ang": [2.61, 2.61, 2.61, 2.61, 2.62, 2.62, 2.62, 2.62, 2.74, 2.74, 2.74, 2.74], "bond_index_ICOBI": [0.29, 0.29, 0.29, 0.29, 0.28, 0.28, 0.28, 0.28, 0.18, 0.18, 0.18, 0.18]}}, "height_of_its_lowest_Cl_over_the_outermost_Ta_ang": 1.98, "its_most_changed_bonds_free_and_adsorbed_ang": {"Ta–Cl": [[2.267, 2.558], [2.267, 2.557], [2.319, 2.559], [2.319, 2.558]]}, "largest_move_in_the_slab_but_for_H_ang": {"Ta": 0.12}, "shortest_distance_to_its_periodic_images_ang": 6.37}, "parts_of_the_energy_eV": {"straining_the_slab": 0.35, "straining_the_adsorbate": 2.86, "between_its_periodic_images_without_the_slab": 0.0, "joining_the_two_in_those_shapes": -8.93}, "rVV10's_term_within_the_whole_eV": -0.94, "bader_charges_e": {"net_on_the_adsorbate's_atoms": -2.31, "at_its_closest_bonds_before_and_after": {"adsorbate Ta (which had bonds to 5 Cl)": [2.56, 1.21], "adsorbate Cl (which had bonds to 1 Ta)": [-0.54, -0.72], "surface Ta": [-0.13, 0.21]}}, "dipole_of_the_free_adsorbate_debye": 0.01, "work_function_clean_and_covered_eV": [4.98, 5.03], "d_band_centre_of_the_clean_site_from_the_fermi_level_eV": {"Ta": 1.24}, "vibrations": {"about": "Harmonic and unscaled. The slab is fixed but for atoms bonded to the adsorbate (unless 6.5 or more times as heavy as their partner), so some modes are partly the slab's. The zero-point change is with all of it fixed. The adsorbed list has only modes with over 12% of their kinetic energy on the adsorbate. Modes against the surface are rough, and those under 100 cm⁻¹ aren't listed.", "free_per_cm": [406, 405, 405, 365, 332, 188, 187, 167, 141, 141], "adsorbed_per_cm": [334, 230, 225, 221, 218, 215, 210, 198, 192, 188, 173, 167, 154, 152, 148, 142, 142, 135, 122, 112, 111, 109, 108, 103, 102, 100], "change_of_zero_point_energy_on_adsorption_eV": 0.01}, "structure": {"about": "In Å, from the slab's nearest atom, with z along the outward normal.", "cell_ang": [[11.41, 0.0, 0.0], [-3.803, 10.757, 0.0], [0.0, 0.0, 28.0]], "adsorbate": ["Ta 0.02 4.11 2.02", "Cl 0.02 4.11 4.39", "Cl 2.56 4.44 1.97", "Cl -2.52 3.79 1.97", "Cl -0.52 6.61 1.97", "Cl 0.56 1.61 1.97"], "nearest_atoms_of_the_slab": ["Ta 0.00 0.00 0.00", "Ta -3.85 2.73 0.00", "Ta 0.04 8.23 0.00", "Ta 3.89 5.50 0.00", "Ta -1.92 5.49 0.06", "Ta 1.96 2.74 0.06", "Ta -1.00 2.68 -0.01", "Ta 1.04 5.55 -0.01", "Ta -2.89 8.20 -0.01", "Ta 2.92 0.03 -0.01", "Ta -4.80 5.49 -0.01", "Ta 4.84 2.74 -0.01"]}}, "as_the_other_functionals_relaxed_it": {"rev-vdW-DF2": {"lattice_longer_by_percent": 0.2, "bond_from_its_Ta_to_Ta_ang": 2.7}, "vdW-DF2": {"lattice_longer_by_percent": 2.7, "bond_from_its_Ta_to_Ta_ang": 2.78}}, "orbital_levels_from_the_vacuum_eV": {"about": "An empty level within 1.2 eV of the vacuum is left out.", "r²SCAN+rVV10": {"free_adsorbate": {"highest_filled": -8.12, "lowest_empty": -4.33}}}, "runs_below": "They are those on the slab with its adsorbate, and any that ran out of memory. The references' had like inputs, and are left out with their warnings. The first steps were stopped after six on purpose, which the DFT code can call a failure.", "run_times": ["relaxations with a learned potential, and not DFT (70 atoms): 26 s on one shared H100.", "search for poses with the learned potential PET-MAD-S 1.6.0 and D3 (70 atoms): 514 s on 16 vCPUs (AMD EPYC).", "run in the DFT code that needed more memory, 15 runs: 175 to 841 s each on 8 vCPUs (AMD EPYC, Intel Xeon).", "r²SCAN+rVV10 first steps from several poses in the DFT code, 4 runs (70 atoms): 1,058 to 2,323 s each on 16 vCPUs (Intel Xeon).", "r²SCAN+rVV10 relaxation, 2 runs (70 atoms): 410 to 634 s each on 16 vCPUs (AMD EPYC, Intel Xeon).", "r²SCAN+rVV10 forces at displaced structures, for vibrations, in the DFT code (70 atoms): 12,367 s on 16 vCPUs (AMD EPYC).", "r²SCAN+rVV10 single point, 2 runs (70 atoms): 495 to 1,017 s each on 16 vCPUs (Intel Xeon).", "rev-vdW-DF2 relaxation, 2 runs (70 atoms): 388 to 443 s each on 16 vCPUs (AMD EPYC, Intel Xeon).", "rev-vdW-DF2 single point, 2 runs (70 atoms): 177 to 387 s each on 16 vCPUs (Intel Xeon).", "vdW-DF2 relaxation, 2 runs (70 atoms): 397 to 945 s each on 16 vCPUs (Intel Xeon).", "vdW-DF2 single point, 2 runs (70 atoms): 184 to 248 s each on 16 vCPUs (Intel Xeon)."]}